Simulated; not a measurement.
{"material": "amorphous SiO₂/largely crystalline HfO₂ with an oxide layer of 75% Dy and 25% Ti", "family": "dipole layers between amorphous silica and largely crystalline hafnia", "design": {"dopant": "Dy", "codopant": "Ti", "share": 25}, "added_cations_1e14_per_cm2": {"Dy": 5.44, "Ti": 1.81}, "method": "Learned potentials made this structure. NEP89 quenched the two films, and PET-MAD relaxed them, and then, with every mass set to 25 u, melted the middle of the stack at 5000 K, held it at 3200 K for 4.5 ps, cooled it to 1400 K in 9 ps and then to 100 K, and relaxed it. r²SCAN in our DFT code at 500 eV (PAW, Γ point, dipole correction) then relaxed it for up to 12 steps, towards 0.12 eV/Å. Atoms tagged 0 stayed where the potentials put them, and those tagged 2 moved as one body. The undoped stacks' and crystalline oxides' values were calculated beforehand in our DFT code, with the same PAW files. A threshold shift is the vacuum step of a blank, which is the same stack with a layer of HfO₂, less this stack's. The learned potential is poor for open 4f shells, so it melted Y in place of Dy, and only the DFT relaxation tells the two apart. There Dy is trivalent, with its 4f electrons held in the core, so their levels are left out of the gap.", "check_against_measurements": "This method missed its check: for six elements, differences between mean shifts were 0.32 V off, where 0.25 was allowed and predicting no change gives 0.44. That supports a large change's direction, and not its size. The other quantities are unchecked. Measured with Dy alone, in other stacks: about −0.25 V from a 1 nm cap, of which an unknown share reached the interface (Van Elshocht et al., Journal of Vacuum Science and Technology B 27, 209, 2009). Measured with Ti alone, in other stacks: about +0.25 V for 1 nm of its oxide (Maeng et al., Applied Physics Letters 96, 082905, 2010).", "limits": "There is no silicon channel, gate metal or fixed charge, and the layer was put at the interface by hand. The potentials have no explicit long-range electrostatics. PET-MAD's energies favour large dipoles more than r²SCAN's do, so it probably exaggerates differences between layers. The slab's free faces can set its gap. The melt's height is fixed by an assumed volume for each oxide, which the added thickness mostly repeats.", "note": "This is one small glass. Its step scatters from glass to glass by 0.6 to 1.2 V, depending on the layer, so only the mean of many is a prediction. A state's shares are as our DFT code divides it among the atoms, and another division would give other shares.", "caution": "Some of these results are doubtful; see the notes after them.", "zero_of_the_shifts": "The blank only adds HfO₂ to HfO₂, which should shift nothing, yet its vacuum step lies 0.26 ± 0.05 V from that of the stack with no layer, for an unknown cause. So the zero of these shifts is unsure by about that much, and those from the blank were mostly more negative than the measured ones. This layer's mean shift is negative from the blank and positive from the stack with no layer, so the calculation doesn't show which way it moves a threshold.", "threshold_shift_of_all_cells_V": {"mean": -0.188, "standard_error": 0.069, "cells": 127, "mean_from_the_stack_with_no_layer": 0.077}, "r2SCAN": {"vacuum_step_hafnia_less_silica_eV": -0.939, "slab_gap_eV": 3.003, "highest_filled_state_shares": {"Si": 0.0, "O": 0.95, "Hf": 0.05, "Dy": 0.0, "Ti": 0.0}, "lowest_empty_state_shares": {"Si": 0.02, "O": 0.2, "Hf": 0.0, "Dy": 0.0, "Ti": 0.77}, "threshold_shift_V": -0.328, "largest_force_left_eV_per_angstrom": 0.115, "dopants": {"Dy": {"effective_coordination_number": 5.34, "oxygen_bond_angstrom": 2.275, "share_of_its_oxygens_on_Si": 0.42, "share_of_its_oxygens_on_Hf": 0.58}, "Ti": {"effective_coordination_number": 4.38, "oxygen_bond_angstrom": 1.867, "share_of_its_oxygens_on_Si": 0.67, "share_of_its_oxygens_on_Hf": 0.33}}, "Si_O_Si_bridges": 40, "oxygens_on_one_Si": 16, "O_O_bonds": 0}, "structure_from_the_learned_potentials": {"cell_angstrom": [10.5, 10.5, 29.0], "elements": "Si O Si O O O O O O Si O O Si O O O Si O O O Si O O O Si O O O O O Si O Si Si Si Si Si Si O O O O O Si Si O O O Si O O Si O Si Si O O Si O Si O O O O Si O O O O O Si O O O O Hf O O O O Hf O O Hf O Hf Hf O O O O O Hf O Hf O Hf O Hf Hf Hf O Hf O Hf O Hf O Hf O O Hf O O Hf O Hf O O O O O O Hf Hf Hf Hf O O O O Hf O O O O O O O O O Hf O O O Dy O O O Dy Ti Dy O Dy O O O O O O O O Ti Dy Dy", "tags": "110101100111101110000000111110101111000111001001001010011001101110010001122221121222121211112112111212122211222112112211121112211222222211112212111111111111111111111", "positions_angstrom": [[6.678, 4.932, 10.969], [2.635, 9.599, 12.577], [9.562, 9.841, 6.475], [2.682, 3.713, 14.663], [8.583, 8.67, 5.867], [9.874, 2.434, 11.802], [0.139, 8.541, 11.91], [3.155, 3.699, 8.031], [9.185, 4.072, 5.771], [6.9, 9.298, 11.959], [1.191, 8.96, 9.632], [1.27, 6.544, 10.635], [7.772, 7.68, 9.642], [2.905, 9.26, 7.763], [3.524, 10.352, 10.234], [7.658, 1.824, 10.266], [2.79, 9.15, 9.372], [1.441, 1.63, 7.466], [7.373, 2.01, 5.95], [2.531, 6.176, 7.48], [7.741, 3.559, 6.402], [5.068, 5.57, 7.76], [2.299, 7.861, 5.54], [6.284, 1.317, 8.222], [0.327, 7.844, 10.437], [1.315, 2.787, 9.832], [1.822, 2.621, 12.577], [5.758, 5.194, 12.29], [7.413, 0.225, 12.57], [8.574, 0.166, 7.492], [9.664, 5.06, 16.529], [7.752, 3.458, 8.057], [3.954, 10.291, 11.834], [6.851, 2.602, 9.105], [1.558, 2.645, 14.26], [1.023, 9.834, 12.362], [7.122, 0.737, 6.965], [2.515, 6.272, 5.863], [0.587, 4.054, 7.486], [3.384, 6.534, 12.347], [9.689, 2.103, 18.089], [3.481, 5.332, 9.926], [2.121, 0.061, 5.562], [1.067, 1.28, 5.897], [0.931, 10.475, 15.248], [4.037, 5.784, 5.386], [10.129, 0.573, 5.563], [7.3, 9.028, 10.422], [3.575, 5.255, 8.315], [0.416, 9.106, 6.987], [8.002, 4.228, 11.635], [7.108, 8.424, 6.566], [0.28, 10.141, 13.779], [5.492, 5.781, 6.2], [1.964, 9.177, 6.437], [9.392, 7.511, 9.785], [5.208, 9.2, 12.095], [1.657, 3.068, 8.202], [7.347, 8.009, 8.126], [0.878, 2.155, 11.286], [7.051, 6.313, 10.177], [6.373, 9.893, 6.407], [3.502, 7.832, 9.98], [0.929, 0.534, 11.285], [2.91, 6.56, 10.838], [0.985, 2.749, 5.188], [1.237, 5.369, 5.315], [6.026, 3.767, 9.95], [6.233, 7.219, 5.934], [6.572, 4.59, 5.874], [0.334, 4.105, 5.885], [1.507, 9.064, 15.781], [7.362, 8.014, 12.803], [2.33, 8.245, 21.991], [0.567, 3.312, 23.806], [4.079, 7.132, 22.278], [5.824, 5.725, 21.792], [0.018, 9.752, 19.394], [4.048, 6.764, 20.159], [7.583, 0.505, 23.743], [5.807, 10.18, 19.656], [4.075, 3.316, 23.805], [0.573, 0.503, 23.749], [4.073, 1.881, 22.28], [4.859, 4.478, 18.882], [0.579, 7.129, 22.285], [9.258, 5.188, 19.81], [7.571, 3.314, 23.802], [5.589, 1.264, 18.26], [7.401, 4.437, 19.662], [0.291, 6.916, 20.146], [5.937, 8.349, 18.712], [9.321, 4.464, 23.38], [7.894, 9.878, 19.446], [5.912, 6.221, 19.39], [2.317, 0.468, 21.795], [9.282, 0.829, 19.656], [4.199, 2.038, 20.279], [5.804, 2.924, 19.63], [2.321, 4.464, 23.38], [2.041, 10.21, 19.756], [5.823, 2.996, 21.985], [2.142, 6.327, 19.525], [4.071, 5.755, 23.746], [0.569, 1.878, 22.278], [4.085, 8.564, 23.806], [6.06, 8.084, 16.626], [0.833, 4.458, 19.504], [5.824, 4.465, 23.374], [7.578, 8.564, 23.804], [5.829, 8.248, 21.983], [2.84, 8.156, 16.88], [0.7, 1.677, 20.148], [9.322, 5.724, 21.799], [1.205, 2.838, 18.364], [6.82, 2.657, 13.342], [9.332, 9.717, 23.376], [9.332, 8.246, 21.991], [3.059, 3.0, 17.435], [6.854, 6.749, 14.959], [5.877, 6.198, 17.404], [0.584, 8.561, 23.812], [8.093, 8.381, 16.786], [3.952, 1.17, 17.029], [6.422, 0.806, 14.404], [7.574, 1.88, 22.274], [5.832, 9.714, 23.375], [7.852, 6.887, 20.087], [4.2, 7.281, 15.619], [5.826, 0.472, 21.792], [7.57, 5.757, 23.752], [7.579, 7.131, 22.279], [4.076, 0.505, 23.748], [2.32, 2.992, 21.994], [9.327, 0.471, 21.788], [2.315, 5.72, 21.796], [2.145, 8.317, 18.801], [4.25, 9.592, 16.976], [2.185, 0.776, 18.102], [0.378, 3.986, 16.831], [0.573, 5.753, 23.757], [2.33, 9.714, 23.38], [3.964, 9.781, 20.031], [9.321, 2.999, 21.986], [5.3, 4.503, 14.862], [5.148, 7.167, 13.499], [10.468, 2.68, 14.596], [8.441, 3.974, 16.218], [9.413, 5.925, 17.921], [4.111, 4.878, 16.638], [9.411, 2.183, 16.131], [9.102, 8.208, 18.749], [4.477, 1.143, 12.52], [8.586, 7.995, 14.719], [9.606, 6.062, 15.25], [2.543, 6.164, 17.558], [6.314, 9.406, 14.97], [2.039, 1.179, 14.998], [4.844, 1.653, 15.303], [7.485, 1.797, 20.204], [10.278, 0.489, 16.211], [7.895, 1.423, 15.558], [8.088, 2.357, 11.903], [4.423, 3.302, 13.316], [7.357, 4.68, 14.404]]}, "structure_after_r2SCAN": {"cell_angstrom": [10.5, 10.5, 29.0], "elements": "Si O Si O O O O O O Si O O Si O O O Si O O O Si O O O Si O O O O O Si O Si Si Si Si Si Si O O O O O Si Si O O O Si O O Si O Si Si O O Si O Si O O O O Si O O O O O Si O O O O Hf O O O O Hf O O Hf O Hf Hf O O O O O Hf O Hf O Hf O Hf Hf Hf O Hf O Hf O Hf O Hf O O Hf O O Hf O Hf O O O O O O Hf Hf Hf Hf O O O O Hf O O O O O O O O O Hf O O O Dy O O O Dy Ti Dy O Dy O O O O O O O O Ti Dy Dy", "tags": "110101100111101110000000111110101111000111001001001010011001101110010001122221121222121211112112111212122211222112112211121112211222222211112212111111111111111111111", "positions_angstrom": [[6.672, 5.0, 10.855], [2.63, 9.778, 12.52], [9.562, 9.841, 6.475], [2.635, 3.921, 14.498], [8.583, 8.67, 5.867], [9.884, 2.56, 11.747], [0.176, 8.629, 11.924], [3.155, 3.699, 8.031], [9.185, 4.072, 5.771], [6.872, 9.449, 11.839], [1.18, 8.999, 9.623], [1.234, 6.586, 10.629], [7.762, 7.768, 9.643], [2.905, 9.26, 7.763], [3.502, 10.434, 10.155], [7.704, 1.875, 10.213], [2.778, 9.189, 9.367], [1.441, 1.63, 7.466], [7.373, 2.01, 5.95], [2.531, 6.176, 7.48], [7.741, 3.559, 6.402], [5.068, 5.57, 7.76], [2.299, 7.861, 5.54], [6.284, 1.317, 8.222], [0.318, 7.906, 10.455], [1.319, 2.872, 9.805], [1.841, 2.671, 12.489], [5.752, 5.312, 12.146], [7.386, 0.374, 12.439], [8.574, 0.166, 7.492], [9.608, 5.283, 16.244], [7.752, 3.458, 8.057], [3.952, 10.431, 11.745], [6.836, 2.613, 9.086], [1.536, 2.818, 14.147], [1.018, 9.98, 12.282], [7.122, 0.737, 6.965], [2.515, 6.272, 5.863], [0.587, 4.054, 7.486], [3.343, 6.516, 12.329], [9.58, 2.425, 17.814], [3.457, 5.364, 9.916], [2.121, 0.061, 5.562], [1.067, 1.28, 5.897], [0.848, 10.688, 15.122], [4.037, 5.784, 5.386], [10.129, 0.573, 5.563], [7.265, 9.169, 10.302], [3.575, 5.255, 8.315], [0.416, 9.106, 6.987], [8.015, 4.333, 11.508], [7.108, 8.424, 6.566], [0.233, 10.432, 13.626], [5.492, 5.781, 6.2], [1.964, 9.177, 6.437], [9.37, 7.595, 9.837], [5.187, 9.32, 11.967], [1.657, 3.068, 8.202], [7.347, 8.009, 8.126], [0.866, 2.23, 11.229], [7.03, 6.39, 10.1], [6.373, 9.893, 6.407], [3.474, 7.879, 10.01], [0.889, 0.616, 11.147], [2.87, 6.585, 10.826], [0.985, 2.749, 5.188], [1.237, 5.369, 5.315], [6.0, 3.789, 9.902], [6.233, 7.219, 5.934], [6.572, 4.59, 5.874], [0.334, 4.105, 5.885], [1.379, 9.232, 15.554], [7.38, 8.149, 12.62], [2.215, 8.566, 21.664], [0.452, 3.632, 23.479], [3.964, 7.452, 21.951], [5.709, 6.046, 21.465], [-0.072, 10.042, 19.151], [3.941, 7.079, 19.845], [7.468, 0.826, 23.416], [5.712, 10.496, 19.334], [3.96, 3.636, 23.477], [0.458, 0.824, 23.422], [3.957, 2.201, 21.952], [4.755, 4.788, 18.602], [0.464, 7.449, 21.957], [9.151, 5.477, 19.502], [7.456, 3.635, 23.475], [5.467, 1.557, 17.947], [7.305, 4.72, 19.376], [0.163, 7.223, 19.816], [5.826, 8.637, 18.406], [9.206, 4.785, 23.052], [7.802, 10.159, 19.097], [5.812, 6.523, 19.116], [2.202, 0.789, 21.467], [9.169, 1.109, 19.348], [4.07, 2.357, 19.954], [5.687, 3.216, 19.304], [2.206, 4.784, 23.052], [1.941, 10.511, 19.456], [5.708, 3.317, 21.657], [2.032, 6.632, 19.231], [3.956, 6.076, 23.418], [0.454, 2.199, 21.95], [3.97, 8.884, 23.479], [6.043, 8.312, 16.365], [0.726, 4.763, 19.235], [5.709, 4.786, 23.046], [7.463, 8.885, 23.477], [5.714, 8.569, 21.656], [2.791, 8.418, 16.621], [0.584, 1.991, 19.841], [9.207, 6.045, 21.471], [1.13, 3.153, 18.098], [6.783, 2.829, 13.179], [9.217, 10.037, 23.048], [9.217, 8.567, 21.664], [2.991, 3.297, 17.211], [6.854, 6.954, 14.764], [5.852, 6.439, 17.142], [0.468, 8.882, 23.484], [8.06, 8.642, 16.498], [3.798, 1.457, 16.727], [6.3, 1.001, 14.201], [7.459, 2.201, 21.946], [5.716, 10.034, 23.047], [7.756, 7.191, 19.765], [4.171, 7.507, 15.397], [5.711, 0.792, 21.465], [7.455, 6.078, 23.424], [7.464, 7.452, 21.951], [3.96, 0.826, 23.42], [2.205, 3.313, 21.667], [9.212, 0.792, 21.461], [2.2, 6.041, 21.469], [2.041, 8.613, 18.505], [4.119, 9.904, 16.682], [2.045, 1.074, 17.81], [0.364, 4.29, 16.567], [0.458, 6.074, 23.429], [2.215, 10.035, 23.052], [3.873, 10.089, 19.709], [9.206, 3.319, 21.659], [5.262, 4.793, 14.626], [5.12, 7.301, 13.365], [10.444, 2.823, 14.44], [8.408, 4.171, 15.93], [9.31, 6.177, 17.6], [4.045, 5.156, 16.396], [9.294, 2.355, 15.908], [9.05, 8.487, 18.468], [4.519, 1.284, 12.384], [8.61, 8.17, 14.479], [9.551, 6.236, 14.932], [2.476, 6.44, 17.29], [6.169, 9.593, 14.696], [2.012, 1.368, 14.941], [4.765, 1.973, 15.042], [7.362, 2.068, 19.876], [10.176, 0.666, 16.073], [7.786, 1.568, 15.37], [8.096, 2.464, 11.838], [4.366, 3.526, 13.141], [7.326, 4.906, 14.136]]}, "notes_on_the_results": {"known_limit": "Where our DFT code holds a lanthanide's 4f shell in the core, it uses pslibrary's PAW files with an added f projector. That projector was set by agreement with VASP, so a repeat in VASP isn't wholly independent. "}, "run_times": ["melt and quench of 2 cells with the learned potential PET-MAD, 64 runs (165 atoms): 1,990 to 5,839 s each on 4 vCPUs (AMD EPYC, Intel Xeon).", "r²SCAN relaxation in our DFT code, 128 runs (165 atoms): 114 to 1,464 s each on 16 vCPUs (AMD EPYC, Intel Xeon).", "HSE06 single point in our DFT code, 4 runs (165 atoms): 517 to 882 s each on 16 vCPUs (AMD EPYC)."]}